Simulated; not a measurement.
{"formula": "Fe2MnGa", "space_group": "I4/mmm", "property": "an error bar on a formation energy", "method": {"name": "BEEF-vdW's ensemble, starting from the crystal as relaxed in r²SCAN", "program": "VASP 6.6.1", "settings": {"compare": "elements"}, "run_in": "BEEF-vdW", "as_run": ["Energies in BEEF-vdW, by VASP. Each spread is one standard deviation over its ensemble of functionals, with the structures and densities held.", "The crystal was relaxed again in BEEF-vdW, from its ground state's magnetic order, and its volume fell by 1.7%."], "by_quantity": ["formation energy: BEEF-vdW, with its ensemble's spread"], "in_general": "The crystal, its elements and competing phases are relaxed in BEEF-vdW, which has an ensemble of variants (Wellendorff et al., 2012). All variants are GGAs with the same dispersion, so their spread misses shared errors. Of our 124 nonmagnetic compounds, 65% had a measured enthalpy within one spread. BEEF-vdW's formation enthalpies averaged 0.18 eV per atom too shallow for insulators, 0.12 for carbides, nitrides and borides, and about right for intermetallics. VASP gives the energies, their parts, forces and stresses, and ASE makes the ensemble's members from the parts. Our own scripts step the structures to their minima, take differences between phases, and work out the members' spread and shares."}, "notes": ["Energies in BEEF-vdW, by VASP. Each spread is one standard deviation over its ensemble of functionals, with the structures and densities held.", "It wasn't set against any competing phase.", "All the ensemble's functionals are GGAs, so its spread leaves out what a U or exact exchange would do to d or f electrons with moments. Our 124 test compounds had no moments."], "structure": {"cell": {"a": 3.628, "c": 7.753}, "sites": [["Fe", "4d", 0, 0.5, 0.25], ["Mn", "2a", 0, 0, 0], ["Ga", "2b", 0, 0, 0.5]], "relaxed_in": "r²SCAN", "starting_structure": "a calculated one from the Materials Project"}, "values": {"formation_energy_in_BEEF-vdW_in_eV_per_atom": -0.058, "spread_of_the_formation_energy_over_BEEF-vdW's_ensemble_in_eV_per_atom": 0.076}, "notes_on_the_results": {"notes": ["The crystal was relaxed again in BEEF-vdW, from its ground state's magnetic order, and its volume fell by 1.7%.", "Formation energy: −0.058 eV per atom, with a spread of 0.076, from ferromagnetic bcc Fe (space group Im-3m), α-Mn (space group I-43m, taken as ferrimagnetic, unlike the real metal) and α-Ga (space group Cmce)."], "on_the_method": {"uncertainty_of_the_calculation": {"formation energy": "0.08 eV per atom"}}}, "run_times": {"this_calculation": ["VASP, BEEF-vdW single point, 2 runs (8 atoms, spin-polarised): 58 s (75 k-points, light settings) and 2.8 min (486 k-points) on 16 vCPUs.", "The learned potential PET-OMat, finite-difference Hessian to precondition DFT's relaxation (8 atoms): 11 s on 4 vCPUs (Intel Xeon).", "VASP, BEEF-vdW relaxation (8 atoms, 192 k-points, spin-polarised, 4 steps): 4.3 min on 16 vCPUs (Intel Xeon).", "VASP, BEEF-vdW single point with its error ensemble, 3 runs: from 33 s (1 atom, 21×21×21 k-mesh, spin-polarised) to 4.5 min (8 atoms, 486 k-points, spin-polarised) on 16 vCPUs, summing to 7.7 min.", "VASP, BEEF-vdW single point with its error ensemble (29 atoms, 6×6×6 k-mesh, spin-polarised): 30 min on 32 vCPUs (AMD EPYC).", "Together these used 20 vCPU-hours."]}}